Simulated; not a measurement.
{"formula": "AgBi(SO4)2", "space_group": "R-3", "property": "relaxed structure and formation energy", "method": {"name": "r²SCAN", "program": "dft", "known_error": "On oxides and halides in our tests, it missed measured formation enthalpies by 0.07 eV per atom and volumes by 1% on average. Its competing phases and elements may have used any of our builds. Put on one zero, their energies agreed within 0.13 meV per atom in nine of ten, but about one magnetic run in fifty ended in another state."}, "notes": ["A learned potential took the relaxation's first steps, and DFT finished it. No distortion of lower symmetry was looked for, except any that an order of spins or orbitals brings, so the crystal may be unstable against one.", "The values with spin–orbit coupling rest on a further run, with no atom moved. All the others leave it out. In our tests on four compounds of Pb, formation energies lay 0.12 eV per atom below measured enthalpies on average without the coupling, and 0.03 below with it.", "The hull is built from a list of measured and predicted phases of these elements, in the same method. Most of those were relaxed by a learned potential and then loosely by DFT, which in a few left the potential's cell as it was.", "In our tests the cohesive energies of 22 transition metals missed by 0.4 eV per atom on average, and a compound carries its elements' errors in proportion.", "Without spin–orbit coupling, which lowers free atoms of Tl, Pb, Bi and Po, the cohesive energy is too high.", "A label such as O1 counts that element's sites, in the structure's order.", "Our list of phases has no other structure of this formula, so none was compared.", "r²SCAN puts Cu's and Ag's filled d levels too high, so such a compound's gap is typically 0.8 to 1.5 eV too narrow, and can close.", "With spin–orbit coupling a gap in r²SCAN is usually too narrow, so it needn't be nearer the real one than the gap without."], "structure": {"cell": {"a": 5.037, "c": 21.271}, "sites": [["Ag", "3a", 0, 0, 0], ["Bi", "3b", 0, 0, 0.5], ["S", "6c", 0, 0, 0.2568], ["O", "6c", 0, 0, 0.3247], ["O", "18f", 0.0277, 0.2907, 0.7684]], "relaxed_in": "r²SCAN", "before_relaxation": {"source": "a calculated one from the Alexandria database", "space_group": "R-3", "cell": {"a": 5.102, "c": 22.407}, "sites": [["Ag", "3a", 0, 0, 0], ["Bi", "3b", 0, 0, 0.5], ["S", "6c", 0, 0, 0.2537], ["O", "6c", 0, 0, 0.3187], ["O", "18f", 0.0155, 0.2843, 0.7702]]}}, "values": {"formation_energy_eV_per_atom": -1.296, "energy_above_hull_meV_per_atom": 32, "cohesive_energy_eV_per_atom": 4.11, "band_gap_eV": 3.96, "gap_is_direct": false, "least_direct_gap_eV": 4.27, "density_g_per_cm3": 5.42, "volume_Å3_per_atom": 12.98, "magnetic_order": "none", "formation_energy_with_spin_orbit_eV_per_atom": -1.248, "band_gap_with_spin_orbit_eV": 3.13, "least_direct_gap_with_spin_orbit_eV": 3.34, "dimensions_of_bonding": 3, "is_polar": false, "nearest_neighbours_Å": {"S–O": 1.44, "Bi–O": 2.38, "Ag–O": 2.78}, "neighbours": {"Ag": "12 O (6 at 2.78 and 6 at 2.91 Å) [AgO₁₂ cuboctahedron]", "Bi": "6 O at 2.38 Å [BiO₆ octahedron]", "S": "4 O (1 at 1.44 and 3 at 1.50 Å)", "O1": "1 S at 1.44 Å and 3 Ag at 2.91 Å", "O2": "1 S at 1.50 Å, 1 Bi at 2.38 Å (S–O–Bi 126°) and 1 Ag at 2.78 Å"}, "lowest_mixture_of_other_formulas": [{"formula": "Bi2(SO4)3", "space_group": "C2/c", "share_of_atoms": 0.708, "formation_energy_eV_per_atom": -1.469, "structure_is_from": "the Materials Project"}, {"formula": "Ag2SO4", "space_group": "Fddd", "share_of_atoms": 0.292, "formation_energy_eV_per_atom": -0.986, "structure_is_from": "the Materials Project"}], "energy_above_that_mixture_meV_per_atom": 32}, "notes_on_the_results": {"notes": ["Through its 12 O, Ag shares edges with 6 Ag and 6 S, and corners with 6 Bi. Through its 6 O, Bi shares corners with 6 Ag and 6 S. Through its 4 O, S shares edges with 3 Ag, and corners with 3 Bi.", "The formation energy is relative to fcc Ag, rhombohedral Bi, orthorhombic S₈ and O₂ molecules.", "No moments survive from a start with parallel spins.", "The band gap is indirect, from the zone-boundary point k = (0, 0.5, 1) to the zone-boundary point k = (0, 0, 1.5). The least direct gap lies at the zone-boundary point k = (0, 0, 1.5). Here k is in the reciprocal axes of the conventional cell."]}, "run_times": {"relaxation_and_ground_state": ["The learned potential PET-MAD, first guess at the structure, which DFT may not use (12 atoms): 12 s on 4 vCPUs (AMD EPYC).", "r²SCAN single point, 2 runs (12 atoms): 9 s (49 k-points) and 11 s (81 k-points, spin-polarised) on 4 vCPUs (AMD EPYC).", "r²SCAN relaxation (12 atoms, 81 k-points, 7 steps): 16 s on 4 vCPUs (AMD EPYC).", "r²SCAN relaxation (12 atoms, 256 k-points, 2 steps): 7 s on 16 vCPUs (AMD EPYC).", "r²SCAN single point with band energies, 2 runs (12 atoms, 81 k-points): 7 s (bands at 18 k-points) and 11 s (bands at 68 k-points) on 4 vCPUs (AMD EPYC).", "r²SCAN+SOC single point with band energies, 2 runs (12 atoms, 49 k-points): 8 s (bands at 10 k-points) and 10 s (with a search for the band edges over many further k-points) on 16 vCPUs (AMD EPYC).", "Together these used 11 vCPU-minutes."]}}